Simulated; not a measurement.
{"material": "amorphous Ge₁₈Te₈₂", "nominal_atomic_percent": {"Ge": 18.0, "Te": 82.0}, "how_its_cells_were_made": "A learned potential (a NEP) cooled 6 melts of about 100 atoms (starting temperature 1200 K) at 0.7 K/ps, under 0.3 GPa, and another, PET-MAD, annealed them. VASP, in r²SCAN+rVV10 without spin, then relaxed each glass's atoms and volume at 0 K. The melts were cooled under a load, which was chosen to bring six trial glasses near their measured densities. So fast a quench leaves more disorder than a real glass has, and the composition may really crystallise or unmix.", "cells": 6, "density": {"method": "The volume that VASP's r²SCAN+rVV10 gave after the learned potential's quench.", "known_error": "It was about 4% under the measured density in 32 chalcogenide glasses and films.", "g_per_cm3": 5.47}, "thermal_conductivity": {"method": "Calculated by the harmonic theory of Allen and Feldman, in r²SCAN+rVV10 without spin, by our plane-wave PAW DFT code. That relaxed each cell's atoms again at its volume, to 0.003 eV/Å, and found its force constants by perturbation theory, at 300 eV and Γ. They were interpolated to 4×4×4 wavevectors, with the long-ranged forces of the Born charges. Those forces are left out in cells 1, 2, 3, 4 and 6, and the levels there are smeared by 0.05 eV. A mode's diffusivity sums its couplings to the others by the heat flux, and we gave that sum's delta function a Gaussian's standard deviation of 0.26 meV, which is four spacings of the lower half of the modes. The modes have Bose–Einstein statistics, and the structure is frozen at every temperature. Anharmonicity, the long free paths of sound waves, any electrons' heat and a film's interfaces are left out.", "known_error": "It usually reads low, and it failed its check on changes. For about 35 chalcogenide glasses and films at room temperature, it gave a median of about 0.75 of the measured value, and 0.6 to 1.15 for eight in ten. Most bulk selenides read about 0.7, as did Ge₂Sb₂Te₅, the best-measured film, while one laboratory's films and two Te-rich glasses mostly read high. It followed the changes among bulk Ge–Ga–Se glasses, but among like tellurides it did worse than assuming none. Other temperatures are unchecked, and many such glasses soften or crystallise below 600 K.", "numerical_tests": "In tests on about ten chalcogenide cells, another k-point moved the value at 300 K by up to 4%, and the recommended 500 eV by about 1% at most. Leaving out the Born charges' forces lowered it by 2 to 6%. VASP's force constants, with our own sum, gave 7% more in one cell. Twice the atoms moved GeSe₂'s by −1 ± 3%.", "cautions": ["Some of these results are doubtful; see the notes after them."], "at_300_k_w_per_m_k": 0.127, "its_standard_error_over_the_cells": 0.002, "by_cell_at_300_k_w_per_m_k": {"1": 0.122, "2": 0.125, "3": 0.127, "4": 0.125, "5": 0.136, "6": 0.125}, "thermal_diffusivity_at_300_k_mm2_per_s": 0.112, "by_temperature_w_per_m_k": {"100 K": 0.121, "150 K": 0.124, "200 K": 0.126, "250 K": 0.126, "300 K": 0.127, "400 K": 0.127, "500 K": 0.127, "600 K": 0.127}, "notes_on_the_results": {"cautions": ["In cells 2 and 6, some interpolated modes away from Γ are imaginary, and are left out.", "Cell 6: Its response to a field was very uneven, or off by over 10% by the program's estimate, so it was run again without the field."]}}, "minimum_thermal_conductivity": {"method": "Cahill and Pohl's formula, for comparison, with the speeds of sound from Voigt's averages of VASP's r²SCAN+rVV10 elastic constants. For those a learned potential proposed how the ions follow a strain.", "known_error": "It reads high. For about 35 chalcogenides, the value at 300 K was a median 1.3 times the measured one, and 1.1 to 2.1 for eight in ten. Such cells' Young's moduli average about 14% under the measured ones, so the speeds are probably a little low.", "longitudinal_and_transverse_speeds_km_per_s": [2.19, 1.2], "at_300_k_w_per_m_k": 0.23, "at_high_temperature_w_per_m_k": 0.24}, "thermodynamics": {"method": "Our harmonic sums over the same r²SCAN+rVV10 modes of our DFT code, at constant volume.", "known_error": "They weren't checked against measurements. They leave out anharmonicity, expansion, the glass transition and the configurational entropy.", "heat_capacity_j_per_g_k": {"100 K": 0.174, "150 K": 0.192, "200 K": 0.2, "250 K": 0.204, "300 K": 0.206, "400 K": 0.209, "500 K": 0.21, "600 K": 0.211}, "vibrational_entropy_at_300_k_j_per_k_and_mole_of_atoms": 49.6, "zero_point_energy_mev_per_atom": 18.5}, "vibrations": {"method": "Our sums over the same harmonic r²SCAN+rVV10 modes and Allen–Feldman diffusivities of our DFT code, with the cells pooled. A participation ratio is 1 where all atoms share a mode's energy equally.", "known_error": "They weren't checked against measurements. In four cells of various glasses, VASP's wavenumbers agreed within about 5 cm⁻¹ (root mean square). So small a cell describes the lowest band poorly, and overstates a localised mode's participation ratio.", "columns": ["per cent of the modes", "their mean diffusivity in mm²/s", "per cent of the conductivity at 300 K", "their mean participation ratio at Γ", "per cent of the infrared intensity at Γ, by the Born charges of cell 5"], "by_wavenumber_per_cm": {"0 to 20": [4.1, 0.426, 15.9, 0.43, 2.9], "20 to 40": [13.4, 0.242, 29.5, 0.48, 5.5], "40 to 60": [16.7, 0.169, 25.7, 0.47, 7.8], "60 to 80": [16.6, 0.116, 17.3, 0.44, 11.2], "80 to 100": [9.5, 0.065, 5.6, 0.29, 12.6], "100 to 120": [5.4, 0.029, 1.4, 0.13, 14.7], "120 to 140": [7.1, 0.029, 1.8, 0.17, 13.2], "140 to 160": [7.0, 0.022, 1.3, 0.12, 5.4], "160 to 180": [5.8, 0.01, 0.5, 0.08, 3.6], "180 to 200": [3.5, 0.006, 0.2, 0.05, 6.5], "200 to 220": [5.4, 0.008, 0.4, 0.06, 9.7], "220 to 240": [5.0, 0.008, 0.3, 0.05, 7.0], "240 to 260": [0.5, 0.001, 0.0, 0.04, 0.0], "260 to 280": [0.1, 0.0, 0.0, 0.02, 0.0]}}, "run_times": ["r²SCAN+rVV10 relaxation, perturbation theory and Allen–Feldman sums in our DFT code, 5 runs (100 atoms): 2,496 to 3,578 s each on 16 vCPUs (AMD EPYC).", "r²SCAN+rVV10 relaxation, perturbation theory with a field and Allen–Feldman sums in our DFT code, 2 runs (100 atoms): 3,456 to 3,714 s each on 16 vCPUs (AMD EPYC)."]}